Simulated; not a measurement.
{"formula": "Sr4SbBr5", "space_group": "Immm", "property": "relaxed structure and formation energy", "method": {"name": "r²SCAN+rVV10", "program": "dft"}, "notes": ["The values with spin–orbit coupling rest on a further run, with no atom moved. All the others leave it out.", "The hull is built from a list of measured and predicted phases of these elements, in the same method. Most of those were relaxed by a learned potential and then loosely by DFT, which in a few left the potential's cell as it was.", "A label such as Sr1 counts that element's sites, in the structure's order.", "The gap of a halide in r²SCAN+rVV10 is typically 25 to 35% too narrow, by our tests."], "structure": {"cell": {"a": 4.726, "b": 8.473, "c": 17.831}, "sites": [["Sr", "4g", 0, 0.2478, 0], ["Sr", "4i", 0, 0, 0.3149], ["Sb", "2c", 0.5, 0.5, 0], ["Br", "2b", 0, 0.5, 0.5], ["Br", "8l", 0, 0.2493, 0.1724]], "relaxed_in": "r²SCAN+rVV10", "before_relaxation": {"source": "a calculated one from the Alexandria database", "space_group": "C2/m", "cell": {"a": 19.755, "b": 4.659, "c": 9.079, "beta": 107.04}, "sites": [["Sr", "4i", 0.1709, 0, 0.123], ["Sr", "4i", 0.498, 0, 0.7509], ["Sb", "2a", 0, 0, 0], ["Br", "2c", 0, 0, 0.5], ["Br", "4i", 0.3307, 0, 0.1209], ["Br", "4i", 0.3317, 0, 0.6575]]}}, "values": {"formation_energy_eV_per_atom": -2.121, "energy_above_hull_meV_per_atom": 31, "cohesive_energy_eV_per_atom": 3.92, "band_gap_eV": 1.67, "gap_is_direct": true, "least_direct_gap_eV": 1.67, "density_g_per_cm3": 4.05, "volume_Å3_per_atom": 35.7, "magnetic_order": "none", "formation_energy_with_spin_orbit_eV_per_atom": -2.118, "band_gap_with_spin_orbit_eV": 1.59, "least_direct_gap_with_spin_orbit_eV": 1.59, "dimensions_of_bonding": 3, "is_polar": false, "nearest_neighbours_Å": {"Sr–Br": 3.07, "Sr–Sb": 3.19}, "neighbours": {"Sr1": "4 Br (2 at 3.07 and 2 at 3.16 Å) and 2 Sb at 3.19 Å [SrBr₄, with angles of 90, 97 and 180°]", "Sr2": "6 Br (4 at 3.19 and 2 at 3.30 Å) and 1 Sb at 3.30 Å [distorted SrBr₆ trigonal prism]", "Sb": "6 Sr (4 at 3.19 and 2 at 3.30 Å) [octahedron, angles 84 to 96°]", "Br1": "4 Sr at 3.16 Å", "Br2": "4 Sr (1 at 3.07, 2 at 3.19 and 1 at 3.30 Å)"}, "lowest_mixture_of_other_formulas": [{"formula": "SrBr2", "space_group": "P4/n", "share_of_atoms": 0.7, "formation_energy_eV_per_atom": -2.424, "structure_is_from": "the Materials Project"}, {"formula": "Sr5Sb3Br", "space_group": "P6_3/mcm", "share_of_atoms": 0.3, "formation_energy_eV_per_atom": -1.519, "structure_is_by_analogy": true}], "energy_above_that_mixture_meV_per_atom": 31}, "notes_on_the_results": {"notes": ["DFT reaches this structure both by itself and after a learned potential has taken the relaxation's first steps. No distortion of lower symmetry was looked for, except any that an order of spins or orbitals brings, so the crystal may be unstable against one.", "The crystal's relaxation began in space group C2/m with 10 atoms in the primitive cell, and ended within 0.03 Å of the higher symmetry of space group Immm.", "Through its 4 Br, Sr1 shares an edge with 1 Sr, and corners with 10 Sr (Sr–Br–Sr 94 to 180°). Through its 6 Br, Sr2 shares edges with 6 Sr, and corners with 6 Sr (Sr–Br–Sr 94 to 140°). That count leaves out Sb.", "The formation energy is relative to fcc Sr (ferromagnetic in r²SCAN+rVV10, unlike the real metal; the moments lower that metal by about 8 meV per Sr atom), rhombohedral Sb and solid Br₂.", "No other structure of this formula was found to lie lower.", "No moments survive from a start with parallel spins.", "The band gap is direct, at Γ."], "on_the_method": {"known_error": "On compounds with a large volume per atom in our tests, it missed measured formation enthalpies by 0.06 eV per atom and volumes by 1.7% on average. Its competing phases and elements may have used any of our builds. Put on one zero, their energies agreed within 0.13 meV per atom in nine of ten, but about one magnetic run in fifty ended in another state."}}, "run_times": {"relaxation_and_ground_state": ["The learned potential PET-MAD, first guess at the structure, which DFT may not use (10 atoms): 12 s on 4 vCPUs (Intel Xeon).", "r²SCAN+rVV10 single point, 3 runs (10 atoms): from 11 s (20 k-points) to 19 s (24 k-points, spin-polarised) on 4 vCPUs (Intel Xeon), summing to 49 s.", "r²SCAN+rVV10 relaxation, 3 runs (10 atoms): from 5 s (135 k-points, 2 steps) to 19 s (24 k-points, 10 steps) on 16 vCPUs, summing to 31 s.", "r²SCAN+rVV10 relaxation, 2 runs (10 atoms): 16 s (20 k-points, 2 steps) and 29 s (15 k-points, 9 steps) on 4 vCPUs (Intel Xeon).", "r²SCAN+rVV10 single point with band energies (10 atoms, 24 k-points, bands at 74 k-points): 10 s on 16 vCPUs (Intel Xeon).", "r²SCAN+rVV10 single point with band energies (10 atoms, 24 k-points, bands at 5 k-points): 11 s on 4 vCPUs (Intel Xeon).", "r²SCAN+rVV10+SOC single point with band energies (10 atoms, 20 k-points, bands at 9 k-points): 6 s on 16 vCPUs (AMD EPYC).", "Together these used 20 vCPU-minutes."]}}